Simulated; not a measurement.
{"formula": "C32H34N2O2S2", "space_group": "P-1", "property": "relaxed structure and formation energy", "method": {"name": "r²SCAN+rVV10", "program": "dft", "known_error": "On molecular and organic crystals with hydrogen in our tests, none with a Hubbard U, it put 14 formation energies 0.1 eV per atom below their measured enthalpies, and made volumes 5% too small, on average. Its competing phases and elements may have used any of our builds. Put on one zero, their energies agreed within 0.13 meV per atom in nine of ten, but about one magnetic run in fifty ended in another state."}, "notes": ["The hull is built from a list of measured and predicted phases of these elements, in the same method. Most of those were relaxed by a learned potential and then loosely by DFT, which in a few left the potential's cell as it was.", "The formation energy leaves out zero-point energy, which matters with so much hydrogen.", "The cohesive energy is relative to free atoms, and not to free molecules.", "An organic compound can lie far above the hull and still keep, since its bonds change only over high barriers.", "The groups are judged by their atoms' distances, and leave out bonds to metals.", "A label such as C1 counts that element's sites, in the structure's order.", "The formation energy is relative to graphite, H₂ molecules, O₂ molecules, N₂ molecules and orthorhombic S₈.", "Our list of phases has no other structure of this formula, so none was compared."], "caution": "Some of these results are doubtful; see the notes after them.", "values": {"formation_energy_eV_per_atom": -0.106, "energy_above_hull_meV_per_atom": 140, "cohesive_energy_eV_per_atom": 4.93, "band_gap_eV": 0.66, "gap_is_direct": false, "least_direct_gap_eV": 1.02, "density_g_per_cm3": 1.42, "volume_Å3_per_atom": 8.83, "magnetic_order": "none", "covalent_groups_of_non_metals_per_formula_unit": {"C32H34N2O2S2": 1}, "dimensions_of_bonding": 0, "is_polar": false, "nearest_neighbours_Å": {"C–H": 1.08, "C–O": 1.22, "C–C": 1.37, "C–N": 1.38, "C–S": 1.73}, "neighbours": {"C1, C3, C5 and C8": "1 H at 1.08 to 1.09 Å and 2 C at 1.38 to 1.41 Å (C–C–C 118 to 121°)", "C2 and C16": "3 C at 1.37 to 1.50 Å", "C4": "1 O at 1.22 Å, 1 N at 1.38 Å and 1 C at 1.50 Å", "C6": "3 H at 1.09 Å and 1 C at 1.52 Å", "C7, C9, C11 and C15": "2 H at 1.10 Å (105 to 107° apart) and 2 C at 1.52 to 1.53 Å (C–C–C 110 to 114°)", "C10 and C13": "2 C at 1.39 to 1.43 Å (108 to 121° apart) and 1 S at 1.73 to 1.74 Å", "C12": "1 N at 1.39 Å and 2 C at 1.39 and 1.41 Å", "C14": "2 H at 1.09 Å (107° apart), 1 N at 1.45 Å and 1 C at 1.52 Å (N–C–C 115°)", "H1, H2, H3, H4, H5, H6, H7, H8, H9, H10, H11, H12, H13, H14, H15, H16 and H17": "1 C at 1.08 to 1.10 Å", "O": "1 C at 1.22 Å", "N": "3 C (1 at 1.38, 1 at 1.39 and 1 at 1.45 Å)", "S": "2 C at 1.73 and 1.74 Å (90° apart)"}, "lowest_mixture_of_other_formulas": [{"formula": "CH4", "space_group": "I-43m", "share_of_atoms": 0.382, "formation_energy_eV_per_atom": -0.258, "structure_is_from": "the Materials Project"}, {"formula": "C", "share_of_atoms": 0.368}, {"formula": "(NH4)2S", "space_group": "Fm-3m", "share_of_atoms": 0.115, "formation_energy_eV_per_atom": -0.377, "structure_is_from": "OQMD"}, {"formula": "H2O", "space_group": "R-3", "share_of_atoms": 0.083, "formation_energy_eV_per_atom": -1.067, "structure_is_from": "the Materials Project"}, {"formula": "(NH4)2S5", "space_group": "P2_1/c", "share_of_atoms": 0.052, "formation_energy_eV_per_atom": -0.3, "structure_is_from": "the Materials Project"}], "energy_above_that_mixture_meV_per_atom": 140}, "measured": ["Measured at 173 K: a = 5.055 Å, b = 8.317 Å, c = 16.473 Å, α = 79.86°, β = 87.76° and γ = 86.05° (Hasegawa et al., RSC Adv., 2015; COD 7221155). The relaxed volume is 6.5% smaller. In the measured cell, the relaxed fractional coordinates put the farthest atom 0.50 Å from its measured place.", "Measured: volume 9.44 Å³/atom (173 K, diffraction)."], "structure": {"cell": {"a": 5.059, "b": 8.19, "c": 15.51, "alpha": 83.22, "beta": 89.45, "gamma": 85.18}, "sites": [["C", "2i", 0.0478, 0.2015, 0.2791], ["C", "2i", 0.0878, 0.4877, 0.534], ["C", "2i", 0.07, 0.3533, 0.2284], ["C", "2i", 0.1114, 0.3307, 0.5946], ["C", "2i", 0.2046, 0.1538, 0.352], ["C", "2i", 0.2081, 0.6762, 0.0275], ["C", "2i", 0.2616, 0.9288, 0.9195], ["C", "2i", 0.2461, 0.4614, 0.2508], ["C", "2i", 0.2959, 0.1655, 0.7973], ["C", "2i", 0.2777, 0.5859, 0.5639], ["C", "2i", 0.3839, 0.7605, 0.9588], ["C", "2i", 0.4035, 0.498, 0.6363], ["C", "2i", 0.3861, 0.2603, 0.3742], ["C", "2i", 0.4251, 0.201, 0.7087], ["C", "2i", 0.4266, 1.0062, 0.8455], ["C", "2i", 0.4058, 0.4173, 0.3249], ["H", "2i", 0.0546, 0.6128, 0.8286], ["H", "2i", 0.0962, 0.88, 0.7378], ["H", "2i", 0.0166, 0.6568, 0], ["H", "2i", 0.063, 0.9145, 0.895], ["H", "2i", 0.0848, 0.1524, 0.7872], ["H", "2i", 0.1821, 0.0371, 0.3908], ["H", "2i", 0.1682, 0.7519, 0.0805], ["H", "2i", 0.2322, 1.0111, 0.9702], ["H", "2i", 0.2601, 0.5792, 0.2119], ["H", "2i", 0.3063, 0.2696, 0.8352], ["H", "2i", 0.2988, 0.556, 0.0554], ["H", "2i", 0.4236, 0.6826, 0.9065], ["H", "2i", 0.4072, 0.0958, 0.6724], ["H", "2i", 0.3631, 0.7852, 0.2858], ["H", "2i", 0.3784, 0.9714, 0.1301], ["H", "2i", 0.4679, 0.916, 0.7992], ["H", "2i", 0.4221, 0.2261, 0.0132], ["O", "2i", 0.0121, 0.7909, 0.4071], ["N", "2i", 0.305, 0.3447, 0.655], ["S", "2i", 0.3964, 0.7781, 0.5382]], "relaxed_in": "r²SCAN+rVV10", "before_relaxation": {"source": "a measured one from the Crystallography Open Database", "space_group": "P-1", "cell": {"a": 5.055, "b": 8.317, "c": 16.473, "alpha": 79.86, "beta": 87.76, "gamma": 86.05}, "sites": [["C", "2i", 0.0722, 0.2212, 0.2874], ["C", "2i", 0.0838, 0.4844, 0.5322], ["C", "2i", 0.0978, 0.3768, 0.2387], ["C", "2i", 0.1005, 0.3228, 0.5909], ["C", "2i", 0.2177, 0.1685, 0.3564], ["C", "2i", 0.2322, 0.687, 0.0354], ["C", "2i", 0.257, 0.921, 0.9133], ["C", "2i", 0.2696, 0.4826, 0.261], ["C", "2i", 0.2722, 0.1461, 0.786], ["C", "2i", 0.2737, 0.5792, 0.5617], ["C", "2i", 0.3791, 0.7595, 0.9573], ["C", "2i", 0.3892, 0.4874, 0.6303], ["C", "2i", 0.3981, 0.2731, 0.3784], ["C", "2i", 0.4013, 0.1858, 0.7005], ["C", "2i", 0.4043, 0.9911, 0.835], ["C", "2i", 0.4221, 0.4327, 0.3316], ["H", "2i", 0.0011, 0.5917, 0.8085], ["H", "2i", 0.0471, 0.8477, 0.7278], ["H", "2i", 0.055, 0.6673, 0.0225], ["H", "2i", 0.076, 0.906, 0.9001], ["H", "2i", 0.0852, 0.1314, 0.7809], ["H", "2i", 0.1973, 0.0656, 0.388], ["H", "2i", 0.2256, 0.762, 0.0736], ["H", "2i", 0.2502, 0.9995, 0.9506], ["H", "2i", 0.2843, 0.5861, 0.2295], ["H", "2i", 0.2871, 0.2367, 0.8151], ["H", "2i", 0.3227, 0.5857, 0.0596], ["H", "2i", 0.3877, 0.6816, 0.9197], ["H", "2i", 0.389, 0.0931, 0.6727], ["H", "2i", 0.4119, 0.8002, 0.2935], ["H", "2i", 0.4195, 0.9853, 0.151], ["H", "2i", 0.4248, 0.9086, 0.7999], ["H", "2i", 0.4405, 0.225, 0.0292], ["O", "2i", 0.0246, 0.797, 0.4115], ["N", "2i", 0.2852, 0.3322, 0.6485], ["S", "2i", 0.3964, 0.7724, 0.5372]]}}, "notes_on_the_results": {"notes": ["DFT reaches this structure both by itself and after a learned potential has taken the relaxation's first steps. No distortion of lower symmetry was looked for, except any that an order of spins or orbitals brings, so the crystal may be unstable against one.", "With a gap as narrow as this crystal's, r²SCAN+rVV10 can put the wrong valley lowest, as it does in Ge.", "Its volume ends 6% smaller than in the measured structure from which it began. The calculation leaves out thermal and zero-point expansion.", "The strongest bonds, judged by their lengths, form separate C₃₂H₃₄O₂N₂S₂ groups, and the shortest contact between those is H–H at 2.17 Å. Between atoms other than H it is C–O at 3.22 Å.", "No moments survive from a start with parallel spins.", "The band gap is indirect, from the zone-boundary point k = (0, 0.5, 0.5) to the zone-boundary point k = (0.5, 0.5, 0.5). The least direct gap lies at the zone-boundary point k = (0.5, 0, −0.5). Here k is in the reciprocal axes of the conventional cell.", "In our tests on crystals of molecules, so narrow a gap in r²SCAN+rVV10 was typically 25 to 40% narrower than HSE06's, which may itself be too narrow."]}, "run_times": {"relaxation_and_ground_state": ["The learned potential PET-MAD, first guess at the structure, which DFT may not use (72 atoms): 62 s on 4 vCPUs (AMD EPYC).", "r²SCAN+rVV10 single point, 2 runs (72 atoms, 18 k-points, spin-polarised): 16 to 20 s each on 16 vCPUs (AMD EPYC).", "r²SCAN+rVV10 relaxation, 5 runs (72 atoms): from 11 s (18 k-points, 2 steps) to 58 s (30 k-points, 15 steps) on 16 vCPUs (AMD EPYC), summing to 2.4 min.", "r²SCAN+rVV10 single point with band energies, 2 runs (72 atoms, 36 k-points): 28 s (bands at 66 k-points) and 31 s (bands at 154 k-points) on 16 vCPUs (AMD EPYC).", "Together these used 67 vCPU-minutes."]}}